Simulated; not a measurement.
{"film": "amorphous In–Ga–Zn oxide (In:Ga:Zn = 3:1:2)", "defect": "one F in place of an O", "series": "F atoms in place of O in amorphous In–Ga–Zn oxide (In:Ga:Zn = 3:1:2), from site to site", "method": "Plane-wave PAW DFT in our DFT code, at the one k-point (¼, ¼, ¼) and at the film's own fixed lattice. r²SCAN found the structures, with the middle of a smooth cutoff at 330 eV in the searches and then at 540 eV. HSE06, DD-PBE0 and HISS are single points at those structures, at 510 eV. DD-PBE0 has 1/ε∞ = 0.26 of exact exchange, by the film's calculated ε∞, and HISS is a double range-separated hybrid. An even number of electrons was relaxed without spin, and then tested for a lower magnetic state in r²SCAN, but not in the hybrids. \"HSE06, relaxed\" is no single point, but has each structure converged again in HSE06. At each charge DFT relaxed starting structures about the site. Where a first round of those gave a form of the wanted sort, with an even number of electrons, a learned potential proposed more. The lowest form of that sort was taken, which needn't be the lowest in the cell. Where hops were searched, it then settled, step by step, into any lower minimum that it reaches with its charge kept, either over less than 0.2 eV or, if that minimum is no hop away, by a way no higher than its lowest hop. The film wasn't annealed about it. At +1 it's the ion F⁻ at the chosen O's site, or within 2.5 Å of it. At −1, r²SCAN searched for a form that traps two further electrons on metals, of which one lies within 4.2 Å of that site or of the ion. Where there is none, or the level (+1/−1) lies over the conduction edge, it's a shallow donor as far as this search shows, and any such trap is at most metastable. Its starts had the ion at or beside its site, so that form and level are for an ion that has had no time to diffuse away. Parting into a neutral vacancy and a distant ion is often lower, and is estimated apart, where both were calculated. That adds the vacancy's formation energy to that of the added ion that is its cell's lowest in r²SCAN, with no interaction or barrier. Charge 0 wasn't searched, since all three traps of one electron that we tested gave it to the band in a larger cell. A formation energy has the Fermi level at the same method's conduction edge, counts F from ½F₂ and O from ½O₂ at rest, and has Kumagai and Oba's correction for a charge's images. A level (q/q′) is the Fermi level at which those charges' lowest forms tie. Unless they say otherwise, levels are counted from the same method's conduction edge in the perfect cell, with its atoms at rest, so a positive one is in the band. The valence edge is that cell's highest filled level, and a level under it means that the holes would rather be in the band. Two charges' forms may lie at different places, and what is calculated from both then includes the energy of that move. The edges are from a 2×2×2 mesh through Γ. Electrons that spread over more than a quarter of the atoms are the band's, and give no value. Atoms' charges and spins, lengths and harmonic wavenumbers are r²SCAN's, the last with all but the defect's own atoms held. A free energy adds the ideal gases, those atoms' modes and an O₂'s spin states, less the chosen O's three modes for each O of the film that those atoms include or replace, and no other change in the film's vibrations or edges. To see whether the glass itself had relaxed, each of r²SCAN's forms was undone and relaxed, which can miss a gain. A form one hop away wasn't, and may include one. It's the end of a hop that was recorded, and others may end lower. In, Ga and Zn count as bonded to O, F or N within 2.65, 2.35 and 2.5 Å, and to Cl within 0.35 more. Two anions are bonded within 2.1 Å, or 2.3 with Cl. A metal's count of O leaves out an added O₂. Its bond to O is broken or made if it passes that length by 0.15 Å on both sides. Coordinates are in Å from the middle of the defect's anions, or from the O that has most of a lone hole, as are a form's distances to the chosen site and to other forms. The film's change leaves out any atom that is added or taken out, with its bonds.", "film's_making": "The film is modelled by 7 cubic, periodic and stoichiometric cells of 168 atoms, with no surface and no hydrogen of their own. A learned potential cooled each from a melt, at 10 K/ps from 1,900 to 700 K, at no pressure. 1 more of this film's cells was dropped for beginning to crystallise. r²SCAN relaxed the cells to zero pressure, though a cube keeps a shear stress of about 1 GPa, and aged them: it put a vacancy (neutral, and +2) or a proton at each O, or a hydride beside each metal atom, relaxed, undid that and relaxed again, and kept any form that was over 0.04 eV lower with no O–O or metal–metal bond. A wider search can still find lower ones. A sputtered or ALD film isn't made so, and its structure may differ.", "known_errors": "At 30 sites of ten such defects in three compositions, r²SCAN's search was repeated with up to twice the starts and other random shakes. Of their 55 forms, 51 kept their energy within 0.05 eV. The other four differed by 0.3 to 0.5 eV (20 to 35% of r²SCAN's mean gap), two each way, so a search can miss a lower form. The two that fell were among the five traps beside F or Cl, so the level (+1/−1) may well be too high, there by 0.15 eV. In cells four times as large, relaxed again in r²SCAN at the lower cutoff and with no new search, 55 formation energies moved by 0.13 eV, and 39 levels by 0.12 (root mean squares; both about 9% of that gap). Those of charged added O, of two holes and of two trapped electrons moved by up to 0.5. At the same structures, 16 r²SCAN levels differed in VASP by 0.04 eV, and 47 formation energies by 0.08 (root mean squares; 3 and 6% of that gap). From each method's conduction edge, 27 two-electron levels of added O, and of N, F or Cl in an O's place, lay on average 0.60 eV higher in r²SCAN than in the RPA with G₀W₀'s edge, and 0.42 higher in HSE06 (20 and 14% of G₀W₀'s gap). DD-PBE0's and HISS's differed from the RPA's by 2 and 4% of it (root mean squares).", "lab_check": "No energy or level of this defect in an amorphous film was compared with a measurement, so those and their trends with composition are unchecked. In crystals, the enthalpies of making ZnF₂ and GaF₃ from their metals' oxides and F₂, with O₂ given off, were compared with measured ones, at 298 K and with r²SCAN's harmonic modes. HSE06's were 2.5% off (0.05 eV for each F; a root mean square), within our bar of 0.2 eV, r²SCAN's and DD-PBE0's 3%, and HISS's 6%. In crystalline In₂O₃ and ZnO, r²SCAN's search found no form that traps further electrons. That agrees with measured films of In₂O₃ and (Mg,Zn)O, in which F is a shallow donor, though most of their F gives no carrier. HSE06's gap of amorphous InGaZnO₄ is 21% under measured ones, and DD-PBE0's and HISS's are 8 to 9% over.", "cell": {"atoms": "In36 Ga12 Zn24 O96", "side_Å": 12.87, "film's_density_g/cm³": 6.19}, "site": "cell 2, site 148 (In2GaZn), an O that was chosen at random, apart from its cell's others", "that_O_in_the_perfect_film": {"its_metals_(and_how_many_O_each_has)": "Ga at 1.88 Å (4 O), Zn at 2.01 Å (4 O), In at 2.10 Å (6 O), In at 2.16 Å (6 O)", "Bader_charge_e": -1.29, "electron's_potential_energy_over_the_mean_at_O_eV": -0.68, "atoms_within_3.5_Å_of_it_xyz": "O 0.00 0.00 0.00; Ga 1.08 -1.38 0.70; Zn 1.40 1.43 -0.13; In -1.14 -1.22 -1.28; In -1.62 0.71 1.23; O -1.74 -1.54 1.45; O 2.69 -0.72 0.16; O 0.65 -2.71 -0.51; O -2.91 0.19 -0.52; O -0.26 0.93 2.84; O 0.24 2.85 -0.97; O -1.09 0.44 -2.81; O 0.93 -1.66 2.49; O 2.12 1.32 -1.97; O 2.29 1.56 1.63"}, "cell's_gap_eV": {"r²SCAN": 1.08, "HSE06": 2.16, "DD-PBE0": 2.94, "HISS": 3.06, "HSE06, relaxed": 2.2}, "calculated_static_permittivity_in_the_correction": 13.9, "charges": [{"charge": "+1", "starting_structures": "25", "it_is": "a fluoride ion", "its_anions": [{"atom": "F", "its_metals_(and_how_many_O_each_has)": "Zn at 1.99 Å (4 O), In at 2.16 Å (5 O), In at 2.23 Å (5 O)", "Bader_charge_e": -0.79}], "from_the_chosen_site_Å": 0.09, "film's_change": {"furthest_move": "Ga by 0.81 Å", "move_over_0.5_Å": "2 Ga and 2 O", "bonds_broken": "1 In–O and 2 Ga–O", "bonds_made": "1 In–O and 2 Ga–O"}, "atoms_within_3.5_Å_xyz": "F 0.00 0.00 0.00; Zn 1.43 1.37 -0.19; In -1.19 -1.52 -0.98; In -1.75 0.70 1.18; O 2.54 -0.65 0.03; Ga 1.54 -1.98 0.84; O -2.54 0.12 -0.74; O -1.82 -1.57 1.33; O 0.41 -2.80 -0.38; O -0.38 0.90 2.77; O 0.16 2.79 -1.02; O 0.84 -1.71 2.49; O 2.20 1.55 1.61; O 2.04 1.34 -2.06", "its_own_atoms'_wavenumbers_cm⁻¹": [456, 287, 193], "formation_energy_eV": {"r²SCAN": -1.07, "HSE06": -0.89, "DD-PBE0": -0.55, "HISS": -0.53, "HSE06, relaxed": -0.8}, "of_which_the_images'_correction_in_r²SCAN_eV": 0.09, "to_add_for_a_free_energy_eV": {"against": "1 bar of F₂ and 0.2 bar of O₂", "100 °C": -0.07}}, {"charge": "−1", "starting_structures": "32, of which 32 shared their charge with a band, or had no bond to hold it", "no_form": "r²SCAN found none here, and the hybrids weren't tried."}], "levels_from_the_conduction_edge_eV": "None was found: in r²SCAN no form kept further electrons at the defect, so there it's probably a shallow donor.", "notes": ["At charge +1, this is the form into which it settled while its hops were searched, 0.03 eV under the first search's lowest in r²SCAN. "], "note_on_the_runs": "A run of rough relaxations has up to four, with the time of all and the steps of the longest.", "run_times": ["rough r²SCAN relaxations of a search, in our DFT code, 24 runs (168 atoms): 109 to 1,483 s each on 4 vCPUs (AMD EPYC, Intel Xeon).", "relaxations with a learned potential, and not DFT (168 atoms): 6 s on one shared H100.", "r²SCAN relaxation and single point, in our DFT code, 3 runs (168 atoms): 182 to 394 s each on 8 vCPUs (AMD EPYC, Intel Xeon).", "single points in HSE06, DD-PBE0, HISS, with the search for lower states, in our DFT code, 2 runs (168 atoms): 42 to 57 s each on one H100.", "HSE06 relaxation and single point, in our DFT code, 2 runs (168 atoms): 23 to 24 s each on one H100.", "r²SCAN force constants by finite differences, in our DFT code, 3 runs (168 atoms): 211 to 235 s each on 8 vCPUs (AMD EPYC, Intel Xeon).", "the molecule F₂ in each method, with its modes, in our DFT code (2 atoms): 148 s on 8 vCPUs (AMD EPYC).", "the molecule O₂ in each method, in our DFT code (2 atoms): 46 s on one H200.", "rough r²SCAN relaxations of a search, in our DFT code (168 atoms): 39 s on 8 vCPUs (AMD EPYC).", "single points in HSE06, DD-PBE0, HISS, with the search for lower states, in our DFT code (168 atoms): 58 s on one H200.", "HSE06 relaxation and single point, in our DFT code (168 atoms): 33 s on one H200.", "single points in r²SCAN, HSE06, DD-PBE0, HISS, with the search for lower states, in our DFT code (168 atoms): 122 s on one H200.", "single points in HSE06, with the search for lower states, in our DFT code (168 atoms): 47 s on one H200."]}